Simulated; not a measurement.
{"molecule": "MoO2Cl(OH)", "what": "How chloro(hydroxo)dioxomolybdenum ionises, takes up an electron and breaks into ions, in the gas", "formula": "HClMoO3", "ligands": {"OH": "hydroxo"}, "about": "Each species is calculated as one molecule in vacuum, in its lowest form found. Molecules are chosen to fill series, and some have never been made.", "series": ["The ions of MoO2ClX, in the gas", "The ions of MoOₙCl(OH), in the gas", "Ions by the loss of O from MoO2ClX, in the gas", "Ions by the loss of Cl from MoO2ClX, in the gas", "Ions by the loss of Cl from MoOₙCl(OH), in the gas", "Ions by the loss of X from MoO2ClX, in the gas", "Ions by the loss of OH from MoOₙCl(OH), in the gas"], "method": {"program": "PySCF 2.15.1, with density fitting. Our own code converges most of its orbitals, by direct minimisation, moves the atoms, and does some of its sums in a faster order.", "structures": "Relaxed in ωB97X-D3(BJ) and def2-TZVP (def2-SVP on C and H past 12 atoms), with core potentials beyond Kr, and with diffuse s and p functions for an anion. Differences of its forces gave the harmonic vibrations. Hirshfeld's charges and spins rest on spherical, spin-restricted Hartree–Fock atoms in their ground configurations, with fractional fillings.", "search": "A neutral's shapes, conformers and spins were searched with the learned potential OrbMol-v2, and then with DFT. Each ion was relaxed in its likely spins, first in def2-SVP, from the neutral's structure, from forms that the potential proposed and, with up to 8 atoms, from stretched and bent ones. It's the lowest form that any start reached, even if its bonds changed. Other isomers weren't searched for, and may lie lower.", "energies": "Differences of single points on those structures, with all electrons and scalar relativity (X2C), in x2c-TZVPPall with diffuse s, p and d functions (on H, x2c-TZVPall with a diffuse s). Each electronic state is the lowest found in ωB97X-D3(BJ), and the other methods start from it. Open shells are unrestricted, and so is a singlet where that was found to lower it. The main method is ωB97M-V, whose VV10 term is added after convergence, and B2GP-PLYP is a double hybrid. Each species has the spin that is lowest in ωB97M-V, unless all three other functionals put another lower. PBE0, and r²SCAN more so, tend to spread a hole or an extra electron too widely, which makes such ions too stable. An anion counts only if it holds its electron, in ωB97M-V and at its own structure, since the energy of one that doesn't depends on the basis.", "CCSD(T)": "On BHandHLYP's determinant of the same state, in x2c-QZVPPall with diffuse s to f functions (on H, x2c-TZVPPall with diffuse s and p). The empty orbitals are cut to the natural ones with fillings over about 10⁻⁴, and MP2 adds the rest. The valence is correlated, with the outer core of groups 1 to 12 and the filled d shell of groups 13 and 14. It isn't extrapolated to a complete basis.", "shared_terms": "Every method's value includes the same spin–orbit shift, from two-component X2C with Boettger's screening, in a split-valence basis, with 30% exact and 70% non-collinear Slater exchange, whose spin part is scaled where a transition metal's spin would otherwise change. In tests that scaling itself lowered a state by up to 0.14 eV (2% of an ionisation energy), and which states had it isn't recorded. The shift can also miss much of a degenerate level's lowering, which matters most in small radicals of heavy metals. Adiabatic values and thresholds are for 0 K, with the same unscaled zero-point energies. Vertical ones have none. An affinity is positive where the anion lies below the neutral.", "neutrals_whose_search_was_refined_in_PBE0-D3(BJ)_in_dft": ["MoO2Cl(OH)", "MoO2(OH)", "MoO2Cl", "OH"]}, "checks_against_measurements": ["On 24 measured vertical ionisation energies of transition metals' compounds (d⁰ and d¹⁰ halides and oxides, metallocenes and two carbonyls), ωB97M-V is off by a mean of 0.22 eV (2.3%), which passes the limit of 5% that was set beforehand, as do its trends. It had no case like this one, so this counts as unchecked.", "On 23 measured adiabatic ionisation energies of transition metals' compounds (small oxides, carbonyls, Cp compounds and three monofluorides), ωB97M-V is off by a mean of 0.22 eV (2.9%), which passes the limit of 5% that was set beforehand, as do its trends. It had no case like this one, so this counts as unchecked.", "On 36 measured adiabatic electron affinities of transition metals' compounds (mostly oxides and carbonyls, with only two halides), ωB97M-V is off by a mean of 0.20 eV (9.8%), which passes the limit of 12% that was set beforehand, as do its trends. It had no case like this one, so this counts as unchecked.", "On 14 measured vertical detachment energies (two thirds of them of metal halides' closed-shell anions), ωB97M-V is off by a mean of 0.13 eV (2.7%), but that is too few to judge. It gave no value for 1 more. Its mean signed error is -2.0%, and its largest is 0.22 eV. Its differences between related molecules are 17% off, and 5 of the 5 that are clearly not zero have the right sign. The other methods' mean errors are PBE0-D3(BJ) 11.1% on 14, r²SCAN-D4 15.0% on 14, B2GP-PLYP-D3(BJ) 5.4% on 14, CCSD(T) 1.2% on 14.", "On 16 measured thresholds of dissociative ionisation (of halomethanes, three hydrides and three carbonyls), ωB97M-V is off by a mean of 0.25 eV (2.1%), which passes the limit of 3% that was set beforehand, as do its trends. It had no case like this one, so this counts as unchecked.", "Vertical affinities and the other thresholds have no check of their own."], "check_of_the_search": "120 of these molecules, of up to 25 atoms, were drawn at random and calculated again from other starts, with twice the search. Of 63 main-group ones, 59 kept their ionisation energies and adiabatic affinity within 0.05 eV (about 0.5% of an ionisation energy), and in 1 a value changed by over 0.2 eV or only one search found the ion. Of 57 with a transition metal, 54 kept their ionisation energies and adiabatic affinity within 0.05 eV (about 0.5% of an ionisation energy), and in none a value changed by over 0.2 eV or only one search found the ion.", "check_in_a_second_code": "Psi4 1.11 repeated ωB97M-V's single points for 56 small molecules drawn at random, from its own first guess and with no search for the electronic state. Of 99 adiabatic ionisation energies and affinities, 88 agree within 0.02 eV (about 0.2% of an ionisation energy, or 1% of an affinity), and 9 differ by over 0.1 eV. In 8 of those Psi4's total energies are the higher, as they would be if it stopped in a higher state. The median difference is 0.3 meV. ", "doubts": ["Some of these results are doubtful; see the notes after them."], "ionisation": {"vertical_ionisation_energy": {"eV": {"ωB97M-V": 11.77, "PBE0-D3(BJ)": 11.55, "r²SCAN-D4": 11.37, "B2GP-PLYP-D3(BJ)": 12.23, "CCSD(T)": 11.88}, "agreement": "They agree on its sign, and span 0.86 eV (7% of ωB97M-V's).", "of_which_eV": {"spin–orbit": 0.0}}, "adiabatic_ionisation_energy": {"eV": {"ωB97M-V": 11.26, "PBE0-D3(BJ)": 11.11, "r²SCAN-D4": 11.03, "B2GP-PLYP-D3(BJ)": 11.52, "CCSD(T)": 11.42}, "agreement": "They agree on its sign, and span 0.49 eV (4% of ωB97M-V's).", "of_which_eV": {"zero-point": -0.03, "spin–orbit": 0.0}}, "the_ion's_relaxation_from_the_neutral's_structure_in_ωB97M-V_eV": -0.48, "the_orbital_that_is_emptied_in_ωB97M-V": {"percent_on": {"O 2p": 96}, "rms_radius_Å": 1.6, "without_that_electron_it_is_a": "doublet"}}, "attachment": {"vertical_electron_affinity": {"eV": {"ωB97M-V": 1.23, "PBE0-D3(BJ)": 1.09, "r²SCAN-D4": 0.79, "B2GP-PLYP-D3(BJ)": 0.75, "CCSD(T)": 0.94}, "agreement": "They agree on its sign, and span 0.48 eV (39% of ωB97M-V's).", "of_which_eV": {"spin–orbit": 0.0}}, "adiabatic_electron_affinity": {"eV": {"ωB97M-V": 2.23, "PBE0-D3(BJ)": 2.07, "r²SCAN-D4": 1.91, "B2GP-PLYP-D3(BJ)": 1.87, "CCSD(T)": 2.06}, "agreement": "They agree on its sign, and span 0.36 eV (16% of ωB97M-V's).", "of_which_eV": {"zero-point": 0.03, "spin–orbit": 0.0}}, "anion's_vertical_detachment_energy": {"eV": {"ωB97M-V": 3.1, "PBE0-D3(BJ)": 2.94, "r²SCAN-D4": 2.65, "B2GP-PLYP-D3(BJ)": 2.56, "CCSD(T)": 2.8}, "agreement": "They agree on its sign, and span 0.54 eV (17% of ωB97M-V's).", "of_which_eV": {"spin–orbit": 0.0}}, "the_ion's_relaxation_from_the_neutral's_structure_in_ωB97M-V_eV": -0.98, "the_extra_electron's_orbital_in_the_relaxed_anion_in_ωB97M-V": {"percent_on": {"Mo 4d": 63, "O 2p": 19, "Cl 3p": 7, "beyond the free atoms' filled and partly filled shells": 5}, "rms_radius_Å": 1.5, "without_that_electron_it_is_a": "singlet"}}, "breaking": {"a_threshold_is": "The least energy that an electron has to bring, for two parts at rest in their lowest forms. An ion can appear later than that, since no barrier or rate of breaking is calculated, and attachment happens only at the molecule's resonances, which aren't calculated either. A negative threshold means that the step gives out energy. To break a bond into neutrals or an ion pair, an electron usually has to excite the molecule first, which can take several eV more than the energy given. Only the breaks that are listed were calculated, and another, such as one within a ligand or the loss of H2 or HX, may need less.", "breaks": [{"parts": [{"species": "MoOCl(OH)", "name": "chloro(hydroxo)oxomolybdenum", "spins": {"MoOCl(OH)": "triplet", "MoOCl(OH)⁺": "doublet", "MoOCl(OH)⁻": "doublet"}, "in_ωB97M-V_eV": {"adiabatic ionisation energy": 8.73, "adiabatic electron affinity": 1.69}}, {"species": "O", "name": "oxygen atom", "spins": {"O": "triplet", "O⁺": "quartet", "O⁻": "doublet"}, "in_ωB97M-V_eV": {"adiabatic ionisation energy": 13.79, "adiabatic electron affinity": 1.47}}], "thresholds": [{"bond dissociation energy at 0 K": "MoO2Cl(OH) → MoOCl(OH) + O", "eV": {"ωB97M-V": 5.98, "PBE0-D3(BJ)": 6.08, "r²SCAN-D4": 6.61, "B2GP-PLYP-D3(BJ)": 6.57, "CCSD(T)": 6.37}, "agreement": "They agree on its sign, and span 0.63 eV (11% of ωB97M-V's).", "of_which_eV": {"zero-point": -0.13, "spin–orbit": 0.0}}, {"dissociative ionisation": "e⁻ + MoO2Cl(OH) → MoOCl(OH)⁺ + O + 2 e⁻", "eV": {"ωB97M-V": 14.71, "PBE0-D3(BJ)": 14.7, "r²SCAN-D4": 15.02, "B2GP-PLYP-D3(BJ)": 15.02, "CCSD(T)": 14.97}, "agreement": "They agree on its sign, and span 0.32 eV (2% of ωB97M-V's).", "of_which_eV": {"zero-point": -0.11, "spin–orbit": 0.0}, "dissociation_energy_of_MoO2Cl(OH)⁺_into_these_in_ωB97M-V_eV": 3.45}, {"dissociative ionisation": "e⁻ + MoO2Cl(OH) → MoOCl(OH) + O⁺ + 2 e⁻", "eV": {"ωB97M-V": 19.77, "PBE0-D3(BJ)": 19.91, "r²SCAN-D4": 20.29, "B2GP-PLYP-D3(BJ)": 20.22, "CCSD(T)": 19.87}, "agreement": "They agree on its sign, and span 0.52 eV (3% of ωB97M-V's).", "of_which_eV": {"zero-point": -0.13, "spin–orbit": 0.0}, "dissociation_energy_of_MoO2Cl(OH)⁺_into_these_in_ωB97M-V_eV": 8.51}, {"dissociative attachment": "e⁻ + MoO2Cl(OH) → MoOCl(OH)⁻ + O", "eV": {"ωB97M-V": 4.29, "PBE0-D3(BJ)": 4.57, "r²SCAN-D4": 5.12, "B2GP-PLYP-D3(BJ)": 4.96, "CCSD(T)": 4.66}, "agreement": "They agree on its sign, and span 0.83 eV (19% of ωB97M-V's).", "of_which_eV": {"zero-point": -0.15, "spin–orbit": -0.01}, "dissociation_energy_of_MoO2Cl(OH)⁻_into_these_in_ωB97M-V_eV": 6.52}, {"dissociative attachment": "e⁻ + MoO2Cl(OH) → MoOCl(OH) + O⁻", "eV": {"ωB97M-V": 4.51, "PBE0-D3(BJ)": 4.71, "r²SCAN-D4": 5.12, "B2GP-PLYP-D3(BJ)": 5.2, "CCSD(T)": 4.98}, "agreement": "They agree on its sign, and span 0.69 eV (15% of ωB97M-V's).", "of_which_eV": {"zero-point": -0.13, "spin–orbit": 0.0}, "dissociation_energy_of_MoO2Cl(OH)⁻_into_these_in_ωB97M-V_eV": 6.74}, {"ion pair": "e⁻ + MoO2Cl(OH) → MoOCl(OH)⁺ + O⁻ + e⁻", "eV": {"ωB97M-V": 13.24, "PBE0-D3(BJ)": 13.34, "r²SCAN-D4": 13.53, "B2GP-PLYP-D3(BJ)": 13.65, "CCSD(T)": 13.58}, "agreement": "They agree on its sign, and span 0.41 eV (3% of ωB97M-V's).", "of_which_eV": {"zero-point": -0.11, "spin–orbit": 0.0}}]}, {"parts": [{"species": "MoO2(OH)", "name": "hydroxodioxomolybdenum", "spins": {"MoO2(OH)": "doublet", "MoO2(OH)⁺": "singlet", "MoO2(OH)⁻": "singlet"}, "in_ωB97M-V_eV": {"adiabatic ionisation energy": 9.05, "adiabatic electron affinity": 1.98}}, {"species": "Cl", "name": "chlorine atom", "spins": {"Cl": "doublet", "Cl⁺": "triplet", "Cl⁻": "singlet"}, "in_ωB97M-V_eV": {"adiabatic ionisation energy": 12.99, "adiabatic electron affinity": 3.59}}], "thresholds": [{"bond dissociation energy at 0 K": "MoO2Cl(OH) → MoO2(OH) + Cl", "eV": {"ωB97M-V": 4.18, "PBE0-D3(BJ)": 4.27, "r²SCAN-D4": 4.44, "B2GP-PLYP-D3(BJ)": 4.4, "CCSD(T)": 4.25}, "agreement": "They agree on its sign, and span 0.26 eV (6% of ωB97M-V's).", "of_which_eV": {"zero-point": -0.07, "spin–orbit": -0.04}}, {"dissociative ionisation": "e⁻ + MoO2Cl(OH) → MoO2(OH)⁺ + Cl + 2 e⁻", "eV": {"ωB97M-V": 13.23, "PBE0-D3(BJ)": 13.26, "r²SCAN-D4": 13.31, "B2GP-PLYP-D3(BJ)": 13.11, "CCSD(T)": 13.17}, "agreement": "They agree on its sign, and span 0.20 eV (2% of ωB97M-V's).", "of_which_eV": {"zero-point": -0.05, "spin–orbit": -0.04}, "dissociation_energy_of_MoO2Cl(OH)⁺_into_these_in_ωB97M-V_eV": 1.97}, {"dissociative ionisation": "e⁻ + MoO2Cl(OH) → MoO2(OH) + Cl⁺ + 2 e⁻", "eV": {"ωB97M-V": 17.16, "PBE0-D3(BJ)": 17.25, "r²SCAN-D4": 17.47, "B2GP-PLYP-D3(BJ)": 17.29, "CCSD(T)": 17.15}, "agreement": "They agree on its sign, and span 0.32 eV (2% of ωB97M-V's).", "of_which_eV": {"zero-point": -0.07, "spin–orbit": -0.01}, "dissociation_energy_of_MoO2Cl(OH)⁺_into_these_in_ωB97M-V_eV": 5.91}, {"dissociative attachment": "e⁻ + MoO2Cl(OH) → MoO2(OH)⁻ + Cl", "eV": {"ωB97M-V": 2.2, "PBE0-D3(BJ)": 2.51, "r²SCAN-D4": 2.78, "B2GP-PLYP-D3(BJ)": 2.6, "CCSD(T)": 2.29}, "agreement": "They agree on its sign, and span 0.58 eV (26% of ωB97M-V's).", "of_which_eV": {"zero-point": -0.09, "spin–orbit": -0.04}, "dissociation_energy_of_MoO2Cl(OH)⁻_into_these_in_ωB97M-V_eV": 4.43}, {"dissociative attachment": "e⁻ + MoO2Cl(OH) → MoO2(OH) + Cl⁻", "eV": {"ωB97M-V": 0.59, "PBE0-D3(BJ)": 0.75, "r²SCAN-D4": 0.87, "B2GP-PLYP-D3(BJ)": 0.9, "CCSD(T)": 0.73}, "agreement": "They agree on its sign, and span 0.31 eV (53% of ωB97M-V's).", "of_which_eV": {"zero-point": -0.07, "spin–orbit": 0.0}, "dissociation_energy_of_MoO2Cl(OH)⁻_into_these_in_ωB97M-V_eV": 2.82}, {"ion pair": "e⁻ + MoO2Cl(OH) → MoO2(OH)⁺ + Cl⁻ + e⁻", "eV": {"ωB97M-V": 9.64, "PBE0-D3(BJ)": 9.74, "r²SCAN-D4": 9.74, "B2GP-PLYP-D3(BJ)": 9.6, "CCSD(T)": 9.65}, "agreement": "They agree on its sign, and span 0.14 eV (1% of ωB97M-V's).", "of_which_eV": {"zero-point": -0.05, "spin–orbit": 0.0}}]}, {"parts": [{"species": "MoO2Cl", "name": "chlorodioxomolybdenum", "spins": {"MoO2Cl": "doublet", "MoO2Cl⁺": "singlet", "MoO2Cl⁻": "triplet"}, "in_ωB97M-V_eV": {"adiabatic ionisation energy": 9.43, "adiabatic electron affinity": 2.57}}, {"species": "OH", "name": "hydroxyl radical", "spins": {"OH": "doublet", "OH⁺": "triplet", "OH⁻": "singlet"}, "in_ωB97M-V_eV": {"adiabatic ionisation energy": 12.98, "adiabatic electron affinity": 1.7}}], "thresholds": [{"bond dissociation energy at 0 K": "MoO2Cl(OH) → MoO2Cl + OH", "eV": {"ωB97M-V": 4.5, "PBE0-D3(BJ)": 4.51, "r²SCAN-D4": 4.66, "B2GP-PLYP-D3(BJ)": 4.68, "CCSD(T)": 4.59}, "agreement": "They agree on its sign, and span 0.18 eV (4% of ωB97M-V's).", "of_which_eV": {"zero-point": -0.16, "spin–orbit": 0.0}}, {"dissociative ionisation": "e⁻ + MoO2Cl(OH) → MoO2Cl⁺ + OH + 2 e⁻", "eV": {"ωB97M-V": 13.93, "PBE0-D3(BJ)": 13.86, "r²SCAN-D4": 13.89, "B2GP-PLYP-D3(BJ)": 13.75, "CCSD(T)": 13.88}, "agreement": "They agree on its sign, and span 0.18 eV (1% of ωB97M-V's).", "of_which_eV": {"zero-point": -0.13, "spin–orbit": 0.0}, "dissociation_energy_of_MoO2Cl(OH)⁺_into_these_in_ωB97M-V_eV": 2.67}, {"dissociative ionisation": "e⁻ + MoO2Cl(OH) → MoO2Cl + OH⁺ + 2 e⁻", "eV": {"ωB97M-V": 17.47, "PBE0-D3(BJ)": 17.47, "r²SCAN-D4": 17.66, "B2GP-PLYP-D3(BJ)": 17.61, "CCSD(T)": 17.51}, "agreement": "They agree on its sign, and span 0.19 eV (1% of ωB97M-V's).", "of_which_eV": {"zero-point": -0.2, "spin–orbit": 0.0}, "dissociation_energy_of_MoO2Cl(OH)⁺_into_these_in_ωB97M-V_eV": 6.22}, {"dissociative attachment": "e⁻ + MoO2Cl(OH) → MoO2Cl⁻ + OH", "eV": {"ωB97M-V": 1.93, "PBE0-D3(BJ)": 2.04, "r²SCAN-D4": 2.34, "B2GP-PLYP-D3(BJ)": 2.4, "CCSD(T)": 2.19}, "agreement": "They agree on its sign, and span 0.47 eV (24% of ωB97M-V's).", "of_which_eV": {"zero-point": -0.18, "spin–orbit": 0.0}, "dissociation_energy_of_MoO2Cl(OH)⁻_into_these_in_ωB97M-V_eV": 4.16}, {"dissociative attachment": "e⁻ + MoO2Cl(OH) → MoO2Cl + OH⁻", "eV": {"ωB97M-V": 2.79, "PBE0-D3(BJ)": 2.94, "r²SCAN-D4": 3.05, "B2GP-PLYP-D3(BJ)": 2.95, "CCSD(T)": 2.81}, "agreement": "They agree on its sign, and span 0.26 eV (9% of ωB97M-V's).", "of_which_eV": {"zero-point": -0.16, "spin–orbit": 0.0}, "dissociation_energy_of_MoO2Cl(OH)⁻_into_these_in_ωB97M-V_eV": 5.03}, {"ion pair": "e⁻ + MoO2Cl(OH) → MoO2Cl⁺ + OH⁻ + e⁻", "eV": {"ωB97M-V": 12.23, "PBE0-D3(BJ)": 12.28, "r²SCAN-D4": 12.28, "B2GP-PLYP-D3(BJ)": 12.01, "CCSD(T)": 12.1}, "agreement": "They agree on its sign, and span 0.27 eV (2% of ωB97M-V's).", "of_which_eV": {"zero-point": -0.13, "spin–orbit": 0.0}}]}], "notes": ["In ωB97M-V the lowest dissociative ionisation here is e⁻ + MoO2Cl(OH) → MoO2(OH)⁺ + Cl + 2 e⁻, at 13.23 eV. It's the lowest in the other methods too.", "In ωB97M-V the lowest dissociative attachment here is e⁻ + MoO2Cl(OH) → MoO2(OH) + Cl⁻, at 0.59 eV. It's the lowest in the other methods too."]}, "structures": [{"species": "MoO2Cl(OH)", "spin": "singlet", "in_ωB97X-D3(BJ)": {"parts": [{"part": "Mo", "count": 1, "Hirshfeld_charge_e": 0.96}, {"part": "O", "count": 2, "distances_Å": {"Mo–O": 1.663}, "Hirshfeld_charge_e": -0.33}, {"part": "Cl", "count": 1, "distances_Å": {"Mo–Cl": 2.256}, "Hirshfeld_charge_e": -0.17}, {"part": "OH", "count": 1, "distances_Å": {"Mo–O": 1.863}, "Hirshfeld_charge_e": -0.13}], "angles_degrees": {"Cl–Mo–O": [109, 110], "O–Mo–O": [108, 109, 110]}, "zero_point_energy_eV": 0.589, "harmonic_wavenumbers_cm⁻¹": "164 195 254 272 323 374 461 635 761 1068 1104 3890", "atoms_Å": "Mo 0.000 0.000 0.000; O 0.326 -1.153 -1.154; O 0.042 1.490 -0.737; Cl -2.054 -0.372 0.855; O 1.285 -0.054 1.347; H 1.870 -0.799 1.512"}}, {"species": "MoO2Cl(OH)⁺", "spin": "doublet", "⟨S²⟩_in_ωB97M-V": 0.78, "starts_relaxed": {"by the learned potential": 26, "by DFT": 9}, "in_ωB97X-D3(BJ)": {"parts": [{"part": "Mo", "count": 1, "Hirshfeld_charge_e": 1.12, "Hirshfeld_spin": -0.09}, {"part": "O", "count": 1, "distances_Å": {"Mo–O": 1.636}, "Hirshfeld_charge_e": -0.14, "Hirshfeld_spin": 0.21}, {"part": "O", "count": 1, "distances_Å": {"Mo–O": 1.819}, "Hirshfeld_charge_e": -0.05, "Hirshfeld_spin": 0.9}, {"part": "Cl", "count": 1, "distances_Å": {"Mo–Cl": 2.175}, "Hirshfeld_charge_e": 0.04, "Hirshfeld_spin": -0.01}, {"part": "OH", "count": 1, "distances_Å": {"Mo–O": 1.79}, "Hirshfeld_charge_e": 0.03, "Hirshfeld_spin": -0.01}], "angles_degrees": {"Cl–Mo–O": [110, 111, 112], "O–Mo–O": [101, 111, 112]}, "zero_point_energy_eV": 0.556, "harmonic_wavenumbers_cm⁻¹": "173 190 228 232 264 413 497 525 698 876 1093 3779", "atoms_Å": "Mo 0.000 0.000 0.000; O 0.580 -0.948 -1.201; O -0.033 1.628 -0.811; Cl -2.008 -0.642 0.536; O 1.086 0.016 1.423; H 1.943 -0.324 1.726"}}, {"species": "MoO2Cl(OH)⁻", "spin": "doublet", "⟨S²⟩_in_ωB97M-V": 0.75, "starts_relaxed": {"by the learned potential": 26, "by DFT": 9}, "in_ωB97X-D3(BJ)": {"parts": [{"part": "Mo", "count": 1, "Hirshfeld_charge_e": 0.69, "Hirshfeld_spin": 0.82}, {"part": "O", "count": 2, "distances_Å": {"Mo–O": 1.708}, "Hirshfeld_charge_e": -0.48, "Hirshfeld_spin": 0.03}, {"part": "Cl", "count": 1, "distances_Å": {"Mo–Cl": 2.384}, "Hirshfeld_charge_e": -0.39, "Hirshfeld_spin": 0.06}, {"part": "OH", "count": 1, "distances_Å": {"Mo–O": 1.957}, "Hirshfeld_charge_e": -0.33, "Hirshfeld_spin": 0.06}], "angles_degrees": {"Cl–Mo–O": [89, 113], "O–Mo–O": [111, 116]}, "zero_point_energy_eV": 0.564, "harmonic_wavenumbers_cm⁻¹": "150 164 219 233 305 375 393 624 824 954 1010 3845", "atoms_Å": "Mo 0.000 0.000 0.000; O 0.363 -1.227 -1.131; O -0.181 1.579 -0.625; Cl -1.745 -0.608 1.507; O 1.264 -0.023 1.494; H 0.832 -0.250 2.323"}}], "notes_on_the_results": {"doubts": ["ωB97M-V is 0.47 eV from CCSD(T) for e⁻ + MoO2Cl(OH) → MoOCl(OH) + O⁻ (and over 0.35 eV for 2 more thresholds), so the main value is unsure.", "CCSD(T) is unsure, since its triples move it by 0.87 eV for e⁻ + MoO2Cl(OH) → MoOCl(OH) + O⁺ + 2 e⁻ (and over 0.6 eV for 3 more thresholds).", "The singlet of MoO2Cl⁻ lies too close to its triplet to be sure of its spin.", "In the reference determinant of B2GP-PLYP-D3(BJ), MoO2Cl(OH)⁺ at the neutral's structure is a mixture of spins (⟨S²⟩ is 0.96, against 0.75 for a pure doublet), which makes B2GP-PLYP-D3(BJ) less sure."]}, "run_times": ["ωB97X-D3(BJ) relaxations of a neutral species, with its vibrations, and its single points in four functionals and with spin–orbit coupling, and its ions at that structure, its Hartree–Fock orbitals and its dipole in small fields, in PySCF, 7 runs (1 to 6 atoms): 20 to 1,037 s each on 4 vCPUs (AMD EPYC).", "CCSD(T) in a quadruple-zeta basis, in PySCF, 24 runs (4 to 6 atoms): 62 to 2,142 s each on 16 vCPUs (AMD EPYC, Intel Xeon).", "search over the ions' shapes, conformers and spins, with the learned potential OrbMol-v2, 4 runs (4 to 6 atoms): 28 to 40 s each on 4 vCPUs (AMD EPYC).", "ωB97X-D3(BJ) relaxations of a cation, with its vibrations, and its single points in four functionals and with spin–orbit coupling, in PySCF, 7 runs (1 to 6 atoms): 7 to 870 s each on 4 vCPUs (AMD EPYC).", "ωB97X-D3(BJ) relaxations of an anion, with its vibrations, and its single points in four functionals and with spin–orbit coupling, in PySCF, 7 runs (1 to 6 atoms): 10 to 1,008 s each on 4 vCPUs (AMD EPYC).", "search over shapes, conformers and spins, with the learned potential OrbMol-v2 (5 atoms): 25 s on 4 vCPUs (AMD EPYC).", "CCSD(T) in a quadruple-zeta basis, in PySCF, 9 runs (1 to 2 atoms): 5 to 10 s each on 4 vCPUs (AMD EPYC)."]}